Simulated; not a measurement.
{"material": "amorphous La₅₉Al₂₂Ti₁₁Nb₈ oxide", "nominal_atomic_percent": {"Al": 8.35, "La": 22.39, "Nb": 3.04, "O": 62.05, "Ti": 4.17}, "how_its_cells_were_made": "The learned potential PET-MAD-S 1.6 cooled 6 melts of about 100 atoms (starting temperature 3500 to 3800 K) at 76 to 84 K/ps, with its pressure corrected to DFT's, to 45% of their starting temperature, and then to 300 K in a few ps. VASP, in r²SCAN+rVV10 without spin, then relaxed each glass's atoms and volume at 0 K. Springs kept the hot anions from pairing. So fast a quench leaves more disorder than a real glass has, and the composition may really crystallise or unmix.", "cell": "Number 5 of 6. One cell's values scatter about the glass's.", "atoms_in_the_cell": {"Al": 8, "La": 23, "Nb": 3, "O": 62, "Ti": 4}, "structure": {"method": "A learned potential's quench, last relaxed in r²SCAN+rVV10 by our DFT code.", "cubic_cell_side_angstrom": 11.397, "positions_angstrom": {"Al": [[4.39, 6.41, 8.3], [2.84, 1.05, 6.08], [4.53, 4.37, 10.81], [3.27, 6.27, 5.63], [6.05, 9.43, 0.77], [0.29, 11.31, 5.54], [2.07, 5.43, 9.86], [6.82, 0.84, 8.89]], "La": [[8.91, 9.76, 6.93], [0.51, 3.56, 4.67], [7.96, 3.67, 10.05], [9.63, 9.15, 10.7], [10.11, 6.08, 8.1], [9.27, 4.67, 2.07], [4.78, 2.96, 7.39], [3.06, 8.46, 11.15], [0.37, 9.82, 2.14], [1.44, 6.28, 2.41], [4.94, 9.96, 7.54], [5.91, 0.12, 4.45], [7.09, 7.07, 9.75], [6.54, 6.01, 5.16], [2.93, 0.55, 9.88], [3.89, 3.79, 3.6], [8.61, 3.07, 6.56], [0.83, 2.78, 0.92], [3.38, 8.99, 4.18], [9.4, 0.91, 2.8], [1.3, 8.7, 7.69], [5.93, 1.33, 0.75], [0.5, 2.8, 8.14]], "Nb": [[9.95, 1.07, 10.34], [7.98, 8.97, 3.38], [5.86, 6.16, 1.69]], "O": [[7.17, 5.62, 0.56], [8.11, 10.4, 4.56], [10.61, 2.84, 2.82], [7.33, 9.06, 11.03], [0.48, 1.43, 10.15], [5.4, 9.4, 5.29], [1.91, 3.93, 2.52], [9.36, 9.15, 2.24], [7.89, 1.71, 4.61], [0.43, 4.96, 9.46], [8.25, 4.44, 4.41], [4.78, 10.56, 0.33], [5.1, 0.71, 9.19], [4.33, 5.45, 6.82], [8.82, 7.82, 4.87], [7.75, 1.11, 10.39], [9.74, 2.7, 0.06], [2.06, 10.95, 5.6], [11.16, 7.81, 0.82], [9.65, 2.35, 8.75], [1.87, 6.34, 11.34], [2.98, 3.93, 10.06], [11.11, 10.18, 6.74], [0.57, 8.23, 3.92], [5.48, 7.77, 8.21], [2.04, 5.36, 4.85], [5.49, 2.1, 3.08], [2.49, 8.41, 2.05], [0.03, 1.59, 6.05], [8.73, 8.11, 8.5], [0.05, 7.76, 9.56], [7.82, 2.72, 2.08], [10.76, 5.76, 3.72], [3.94, 11.01, 3.1], [9.77, 10.92, 9.23], [3.47, 1.63, 0.7], [5.93, 3.63, 5.43], [5.2, 5.45, 9.57], [2.76, 2.57, 5.2], [7.11, 10.97, 7.71], [8.0, 5.04, 8.01], [5.78, 3.18, 10.91], [1.4, 0.75, 2.23], [10.14, 11.31, 0.54], [11.18, 7.24, 6.41], [6.92, 2.44, 8.12], [4.35, 5.18, 1.02], [2.04, 10.48, 0.33], [5.25, 7.83, 0.8], [6.73, 10.1, 2.29], [11.26, 5.04, 0.97], [4.58, 0.75, 6.25], [2.79, 6.71, 8.88], [2.98, 9.8, 8.98], [2.94, 7.88, 6.25], [4.36, 6.49, 4.21], [6.13, 4.82, 3.04], [6.89, 7.34, 3.0], [10.65, 4.2, 6.68], [2.57, 1.65, 7.76], [10.91, 11.08, 3.98], [9.42, 6.13, 10.55]], "Ti": [[2.97, 0.14, 1.63], [11.21, 6.42, 11.04], [7.02, 3.1, 3.73], [10.66, 7.29, 4.71]]}}, "density": {"method": "The volume that VASP's r²SCAN+rVV10 gave after the learned potential's quench.", "known_error": "It was 4% from the measured density (root mean square) in 45 oxide glasses and dense films.", "g_per_cm3": 5.47}, "thermal_conductivity": {"method": "Calculated by the harmonic theory of Allen and Feldman, in r²SCAN+rVV10 without spin, by our plane-wave PAW DFT code. That relaxed the cell's atoms again at its volume, to 0.003 eV/Å, and found its force constants by perturbation theory, at 500 eV and Γ. They were interpolated to 4×4×4 wavevectors, with the long-ranged forces of the Born charges. A mode's diffusivity sums its couplings to the others by the heat flux, and we gave that sum's delta function a Gaussian's standard deviation of 0.98 meV, which is four spacings of the lower half of the modes. The modes have Bose–Einstein statistics, and the structure is frozen at every temperature. Anharmonicity, the long free paths of sound waves, any electrons' heat and a film's interfaces are left out.", "known_error": "It usually reads low, and it failed its check on films. For about 55 bulk oxide glasses at room temperature, it gave a median 0.8 of the measured value, and 0.65 to 1.1 for eight in ten. About a quarter of those were measured as diffusivities, which we multiplied by our own heat capacities. For 19 oxide and nitride films the median was 0.8 too, but that range was 0.5 to 1.6, and it predicted the changes between one laboratory's films no better than assuming none. In–Zn and In–Ga–Zn oxides read 0.45 to 0.75, and no oxide of Hf or Zr could be checked. Other temperatures are nearly unchecked, and the cold values can be much lower still, as Si₃N₄'s was at 100 K.", "at_300_k_w_per_m_k": 0.756, "along_x_y_and_z_at_300_k_w_per_m_k": [0.779, 0.74, 0.75], "by_temperature_w_per_m_k": {"100 K": 0.41, "150 K": 0.548, "200 K": 0.644, "250 K": 0.71, "300 K": 0.756, "400 K": 0.813, "500 K": 0.845, "600 K": 0.863}}, "dielectric_response": {"method": "Perturbation theory in r²SCAN+rVV10 by our DFT code, on a shifted 2×2×2 mesh, with the ions' part from the harmonic modes at Γ. One soft mode can dominate that part in a cell.", "known_error": "These weren't themselves checked against measurements. In 356 oxide cells both constants were a median 2% above those of a method in VASP, whose static constant erred by about 25% against measured oxides. That one was 1.6 to 1.8 times too high for five of nine films with much La or Zr, and only 0.4 to 0.6 of the four highest measured constants, those of Nb₂O₅, SrTa₂O₆, LaLuO₃ and a bismuth borate.", "electronic_dielectric_constant": 4.08, "static_dielectric_constant": 21.8, "mean_born_charges_e": {"Al": 2.73, "La": 4.12, "Nb": 5.59, "O": -2.43, "Ti": 4.33}}, "run_times": ["r²SCAN+rVV10 relaxation, perturbation theory with a field and Allen–Feldman sums in our DFT code (100 atoms): 618 s on 16 vCPUs (AMD EPYC)."]}